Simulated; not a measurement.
{"step": "Si3H8* → SiH3SiH2* + SiH3*", "covered_by": "I*, 7 in the cell, or 5.6 a nm²", "face": "tetragonal MoSi₂(112)", "about": "Part of a network of reactions for the thermal atomic layer deposition of MoSi2 on itself. The slab was cut from the crystal at rev-vdW-DF2's lattice (a = 3.215, c = 7.867 Å), and is 8.3 Å thick, with its lowest 57% of atoms held and Si outermost. In rev-vdW-DF2 it had the lowest surface energy of 19 endings of 9 low-index faces that aren't polar, each in its smallest cell, at chemical potentials midway between those of the film's equilibria with its two neighbouring solids. In rev-vdW-DF2's tests of this slab with Cl, CO and an adatom, a finer k-mesh than the energies' moved an energy of adsorption by up to 0.02 eV (1.8%), a wider cell (where the site was the same) by 0.03 eV (2.3%), and more held layers by 0.09 eV (7.4%), where the percentages are of those energies' mean size. Its outer atoms shift off their symmetric places, in patterns that lie within 0.02 eV a cell of one another. The film is taken to be this form of the crystal, though it may grow in another, or be amorphous.", "method": "Plane-wave PAW DFT in our DFT code. rev-vdW-DF2 made the structures and vibrations, from starts that learned potentials proposed, and r²SCAN+rVV10, optB88-vdW and RPBE are single points on those structures. optB88-vdW is close kin to rev-vdW-DF2, so their agreement shows little. RPBE has no dispersion, so it binds large fragments too weakly, to the slab and to each other. A star marks what is adsorbed. Energies are electronic, with no zero-point energy unless they say so. PET-MAD ran with D3 dispersion. The slab is Mo24Si60, with its lowest 48 atoms held, in a cell of 1.24 nm² by 27.5 Å, with a dipole correction. Its k-mesh is 2×2 shifted for structures and 3×3 for energies, which are extrapolated from a Gaussian smearing of 0.2 eV. Each energy had a search for lower electronic states. rev-vdW-DF2's also tested for a magnet, and the other methods have spin only where it found one. In a bond or a structure the slab's atoms are marked (s) and the layer's (l), and z is from the slab's highest atom under the layer alone. Atoms count as bonded within 1.22 times the sum of their covalent radii plus 0.1 Å, and hollows of different stacking aren't told apart. Wavenumbers are with the slab held still, so by the reduced mass the stretch of a bond to one of its atoms is too low, by up to about half where that atom is much the lighter. The layer is held still too, so the stretch of a heavy atom's bond to one of its light atoms can be several times too low. The layer's copies are spectators, and whatever the equation names is added to them. Every structure has that same count, which stay whole on the slab but are arranged anew, and its energy is taken against the layer alone, as its own search arranged it, which needn't be the lowest way. What is added can squeeze the spectators into the rest of a small cell, which can cost more than on a wide face at this coverage. Only a metal atom that is added, bare or in a complex, may bond to spectators, and not if one of its ligands is their like. Any other bond to one counts as another species, and so as another step. Whether such a layer would form, or last at a process's temperature, isn't tested here. Each reactant and product is at its lowest found, in a cell of its own with the whole layer. But Si3H8* was sought by landing the free molecule, so a lower form may lie behind a barrier. A path may pass through such a form, and the values still count from the given one.", "the_layer_alone_in_rev-vdW-DF2": {"copies_by_their_bonds": {"I to 1 Si": 6, "I to 1 Mo and 2 Si": 1}, "it_rebuilds_the_face": "It moves atoms of the slab by up to about 1.0 Å."}, "search": "The learned potential PET-MAD began 36 scans and 80 guesses with the bonds half made, tried tops in 64 further arrangements of the spectators, and refined the lowest. Another search began from a low pose of Si3H8* that DFT had relaxed. DFT tried only the lowest few paths, and a lower one may exist. Moves between sites, of the spectators too, are taken to be faster than the step.", "known_errors": ["Against 15 barriers of small molecules on Ru, Rh, Ir and NiAl, derived from measurements (three are those of functionals that match molecular beams, one of them RPBE), the mean absolute error was 0.41 eV (46% of the mean size) in rev-vdW-DF2, 0.50 (55%) in r²SCAN+rVV10, 0.35 (39%) in optB88-vdW and 0.16 (18%) in RPBE. On average rev-vdW-DF2 put the 7 from the gas 0.56 eV (77%) too low, the 5 splittings on the surface 0.29 eV (31%) too low and the 3 recombinations 0.28 eV (22%) too high. In rev-vdW-DF2, 29 differences between them of over 0.2 eV (0.87 on average) were 58% off, and 86% had the right sign. So rev-vdW-DF2 missed our pass mark (0.2 eV and 25%, with differences under 50% off and 85% right in sign). RPBE met it. Trends between faces are barely tested. No measured case had a halogen, a precursor or a large ligand, or was on Mo or a silicide.", "That check is of clean faces. Among spectators only two values were checked, water's binding among O on Ru and CO's barrier to burning among O on Rh (with 0.44 of a layer, against the measured 0.5), and the mean absolute error was 0.18 eV (20% of the mean size) in rev-vdW-DF2, 0.33 (37%) in r²SCAN+rVV10, 0.18 (21%) in optB88-vdW and 0.27 (30%) in RPBE. These are too few for a pass.", "A lower arrangement may exist. A fragment that is no step's reactant has seldom had such a start.", "Of 161 random states and tops on covered faces, a search twice as long from another seed found one lower by over 0.1 eV for 29 (18%), by 1.12 eV at most, and only a higher one for 25. It found one for 1 of the 2 that had none.", "In 14 random cases with no spin in the narrower cells, VASP's r²SCAN+rVV10 gave the saddles' heights over their two ends within 0.008 eV of this program's on average (1.0% of their mean size), and 0.04 eV at worst."], "outcome": "On the lowest proposed path DFT couldn't converge this step's saddle, so the barrier is only an estimate, which may be too high or too low. The top is no stationary point: DFT relaxed it with its reacting coordinates held where PET-MAD's path was highest, and with springs on any other bond within the adsorbate that was about to part. Its distances from the slab were held too, as a first relaxation slid away from that point or was otherwise unsound. ", "top_above_the_reactants_eV": {"clean": {"rev-vdW-DF2": 0.53, "r²SCAN+rVV10": 0.5, "optB88-vdW": 0.63, "RPBE": 0.76}}, "top_above_the_free_molecule_eV": {"clean": {"rev-vdW-DF2": -0.02, "r²SCAN+rVV10": -0.03, "optB88-vdW": -0.01, "RPBE": 1.03}}, "top_above_the_products_eV": {"clean": {"rev-vdW-DF2": 1.84, "r²SCAN+rVV10": 1.97, "optB88-vdW": 1.93}}, "reaction_energy_eV": {"covered": {"rev-vdW-DF2": 0.07, "r²SCAN+rVV10": -0.13, "optB88-vdW": 0.3, "RPBE": 1.33, "range": "1.46 eV, 319% of their mean size (0.43 eV without RPBE)", "signs": "differ"}, "clean": {"rev-vdW-DF2": -1.31, "r²SCAN+rVV10": -1.47, "optB88-vdW": -1.29, "RPBE": -1.36}}, "in_rev-vdW-DF2": {"apart": {"Si3H8*": "it lies clear of the slab", "SiH3SiH2*": "Si to 1 Si", "SiH3*": "Si to 1 Mo and 2 Si; H to 1 Si"}, "at_the_top": {"bonds_to_the_slab_Å": {"Si5–Si(s)": [2.51, 2.76], "Si8–Si(s)": [2.49, 2.77]}, "own_bonds_Å": {"Si1–H2": 1.5, "Si1–H3": 1.49, "Si1–H4": 1.5, "Si1–Si5": 2.35, "Si5–H6": 1.5, "Si5–H7": 1.5, "Si8–H9": 1.54, "Si8–H10": 1.49, "Si8–H11": 1.49}, "bader_charge_e": 0.07, "bader_charges_e": {"Si1": 1.97, "Si5": 1.24, "Si8": 1.98}, "work_function_eV": {"the_layer_alone": 5.22, "with_it": 4.9}, "wavenumbers_cm-1": "68 95 108 132 160 168 183 211 217 384 420 433 467 490 509 543 603 656 661 735 785 842 877 901 915 1801 2036 2103 2118 2123 2140 2164 2170", "to_the_nearest_spectators_Å": ["H6–I(l) 2.87", "H10–I(l) 2.99", "Si8–I(l) 3.27"]}}, "notes": ["In RPBE the reactant lies above the free molecule at this structure, so barriers and rates from that state mean little there."], "notes_on_the_results": {"doubts": ["Si3H8*, with the layer, moves an atom of the slab by about 1.0 Å, so it doesn't simply lie on the face as that was cut.", "SiH3SiH2*, with the layer, moves an atom of the slab by about 1.6 Å, so it doesn't simply lie on the face as that was cut.", "SiH3*, with the layer, moves an atom of the slab by about 1.09 Å, so it doesn't simply lie on the face as that was cut.", "The top, with the layer, moves an atom of the slab by about 1.15 Å, so it doesn't simply lie on the face as that was cut."]}, "run_times": ["a search for a fragment's layers with the learned potential PET-MAD (102 atoms): 2,400 s on 16 vCPUs (AMD EPYC).", "anneals by molecular dynamics, and relaxations with a learned potential, and not DFT (91 atoms): 99 s on one shared H100.", "relaxations with a learned potential, and not DFT (91 atoms): 2 s on one shared H100.", "rev-vdW-DF2 relaxation of a slab in our DFT code, 5 runs (91 atoms): 82 to 501 s each on 16 vCPUs (AMD EPYC, Intel Xeon).", "rev-vdW-DF2 single point on a slab in our DFT code, with a search for lower electronic states, 4 runs (91 to 102 atoms): 32 to 546 s each on 16 vCPUs (AMD EPYC, Intel Xeon).", "a search for a fragment's poses with the learned potential PET-MAD (95 atoms): 628 s on 16 vCPUs (AMD EPYC).", "a search for a step's saddles with the learned potential PET-MAD, 3 runs (95 to 102 atoms): 2,167 to 2,777 s each on 16 vCPUs (AMD EPYC, Intel Xeon).", "a search for a fragment's poses among spectators with the learned potential PET-MAD (102 atoms): 953 s on 16 vCPUs (Intel Xeon).", "rev-vdW-DF2 search for a saddle and its ends in our DFT code, with the learned potential PET-MAD choosing the steps (102 atoms): 1,648 s on 16 vCPUs (Intel Xeon).", "r²SCAN+rVV10 single point on a slab in our DFT code, with a search for lower electronic states, 2 runs (91 to 102 atoms): 152 to 178 s each on 16 vCPUs (AMD EPYC).", "optB88-vdW single point on a slab in our DFT code, with a search for lower electronic states, 2 runs (91 to 102 atoms): 70 to 118 s each on 16 vCPUs (AMD EPYC, Intel Xeon).", "RPBE single point on a slab in our DFT code, with a search for lower electronic states, 2 runs (91 to 102 atoms): 58 to 124 s each on 16 vCPUs (Intel Xeon).", "rev-vdW-DF2 relaxation of a held top in our DFT code, with the learned potential PET-MAD choosing the steps (102 atoms): 652 s on 16 vCPUs (AMD EPYC).", "rev-vdW-DF2 force constants of an adsorbate by finite differences in our DFT code, 2 runs (102 atoms): 430 to 1,179 s each on 16 vCPUs (AMD EPYC, Intel Xeon)."]}